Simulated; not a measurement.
{"formula": "Nb4Ni2N", "space_group": "Fd-3m", "property": "dilute substitutional solute", "of": {"solute": "Mn"}, "method": {"name": "r²SCAN supercell, relaxed in a fixed cell and corrected for its strain", "program": "dft", "known_error": "In pure non-magnetic metals, plain r²SCAN missed 22 measured heats of solution by 0.13 eV on average and up to 0.5, 32 changes of volume by 0.6 Å³ and up to 3.8, with transition metals' the worst, and 18 bindings with a vacancy by 0.07 eV and up to 0.2, and all three heats at saturation were 0.3 to 0.7 eV too high; no compound was checked."}, "notes": ["One atom of Mn took the place of one of Ni or Nb or N in a supercell of 56 atoms that repeats every 8.2 Å, and the atoms were relaxed in the fixed cell. Each of four unlike sites was calculated.", "An element's sites are numbered in the order in which the structure lists them."], "caution": "Some of these results are doubtful; see the notes after them.", "values": {"replaces": "Ni", "heat_of_solution_from_its_element_eV": -0.11, "chemical_potential_of_the_replaced_atom_for_that_heat_from_its_element_eV": -0.68, "heat_of_solution_at_saturation_eV": -0.03, "change_of_volume_Å3_per_solute_atom": 2.7, "solute_moment_μB": 3.2}, "structure": {"origin_choice": 2, "cell": {"a": 11.586}, "sites": [["Nb", "16c", 0, 0, 0], ["Nb", "48f", 0.4423, 0.125, 0.125], ["Ni", "32e", 0.2042, 0.2042, 0.2042], ["N", "16d", 0.5, 0.5, 0.5]], "relaxed_in": "r²SCAN", "starting_structure": "a calculated one from the Materials Cloud three-dimensional crystals database, as copied in the data set Massive Atomic Diversity"}, "ground_state": {"method": "r²SCAN", "program": "dft", "energy_above_hull_meV_per_atom": 0, "magnetic_order": "none"}, "notes_on_the_results": {"notes": ["Its heat of solution on Ni is −0.11 eV, counted from antiferromagnetic δ-Mn (space group Im-3m, lower in r²SCAN than its usual form), so dissolving it gives off heat. That is for the growth of the host that favours the solute most, with a chemical potential, counted from the element at 0 K, of −0.68 eV for Ni, in equilibrium with elemental Nb and solid Nb₂N from the Materials Project. The heat would be 0.16 eV on Nb1, 0.74 eV on Nb2 and 3.47 eV on N, in the growth that favours each. So those differences needn't be site preferences. The Mn prefers the site of Ni to that of Nb1 by 0.72 eV where the host is grown poorest in Ni, the site of Nb1 to that of Ni by 0.19 eV where it is poorest in Nb, and the site of Ni to that of Nb1 by 0.55 eV where it is poorest in N. At saturation the heat on Ni is −0.03 eV, with chemical potentials, counted from the elements at 0 K, of −0.08 eV for Mn and −0.68 eV for Ni, in equilibrium with elemental Nb, solid Nb₂N from the Materials Project and solid Nb₃Mn₃N (structure by analogy). That heat depends on how stable solid Nb₃Mn₃N really is, for which only a predicted structure was used. With little or no cost even then, it may dissolve far beyond the dilute limit, or form a compound that isn't listed.", "With the Mn on Ni, relaxing moves the nearest atoms: 6 Nb by 0.04 Å outwards on average; 3 Ni by 0.02 Å inwards. The Mn ends 0.05 Å off the site, and as nearest neighbours has 9 Nb at 2.56 to 3.01 Å and 3 Ni at 2.62 Å. By the cell's stress and the host's bulk modulus, each atom of Mn would swell the crystal by 2.7 Å³, or 19% of a mean atom's volume. The Mn has a moment of 3.25 μB. A real solute's may fluctuate or be screened, which this calculation can't show, and its size and heat depend on it. The cell has a net moment of 4.21 μB, along the solute's. The host's largest moments, up to 0.14 μB, are on 3 Ni at 2.6 Å from the solute's site.", "On Nb1 the Mn would change the volume by −5.1 Å³, has a moment of 3.05 μB, and has 6 Ni at 2.41 Å. On Nb2 it would change the volume by −2.7 Å³, has a moment of 3.48 μB, and has 2 N at 2.19 Å. On N it would change the volume by +10.3 Å³, ends 0.52 Å off the site, has next to no moment, and has 6 Nb at 2.25 to 2.50 Å.", "No site between the atoms was calculated. Each cell was relaxed again after the Mn had been pushed 0.3 Å off its place, so that no symmetry could hold it. That lowered the cell's energy by 0.18 eV for the lone Mn on N, and the results above are for that form. A lower form may still have been missed. Zero-point motion and the entropy of vibrations are left out."]}, "run_times": {"this_property": ["Choice of a supercell: 2 s on 16 vCPUs (Intel Xeon).", "r²SCAN single point, 13 runs: from 34 s (56 atoms, 25 k-points, spin-polarised) to 11 min (56 atoms, 196 k-points, spin-polarised) on 16 vCPUs, summing to 39 min.", "r²SCAN relaxation in a fixed cell, 20 runs (56 atoms, 25 k-points): from 22 s (4 steps) to 9.5 min (spin-polarised, 6 steps) on 16 vCPUs, summing to 39 min.", "Together these used 21 vCPU-hours.", "Its runs, timed or not, include those on the perfect crystal, but not any shared ones behind its elements' energies and its competing phases."]}}